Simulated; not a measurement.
{"film": "amorphous In–Ga–Zn oxide (In:Ga:Zn = 3:1:2)", "defect": "none", "method": "Plane-wave PAW DFT in VASP 6.6.1, with the potentials In_d, Ga_d_GW, Zn, O and H, at 450 eV, in a periodic amorphous cell of about 72 metal atoms, made self-consistent at the one k-point (¼, ¼, ¼). Each run begins with a rough one in PBEsol, which in a charged cell gives a BRMIX warning, as it starts from neutral atoms. Every run is a single point at a structure that r²SCAN relaxed in our DFT code, in a cell that a learned potential had quenched. r²SCAN and LAK are meta-GGAs, and HSE06 is a screened hybrid. A shift is a core electron's binding energy, as XPS sees it, less its element's mean in the perfect cell. An initial-state shift has no hole, and is that of the depth of r²SCAN's 1s level, for the metals too. A shift with the hole comes from the cost in total energy of taking an electron from one atom's O 1s, In 3d, Ga 2p or Zn 2p shell and out of the cell, while the valence electrons relax, without spin, and the atoms and the other core electrons are held. That cost less the 1s level's depth is set against its mean over eight O, or two atoms of that metal, drawn at random from the perfect cell, and the difference is added to the initial-state shift. So a cell's drawn atoms of one element have the same mean shift in every method, and the methods' agreement on the metals is partly by construction. The crystals were relaxed in r²SCAN in VASP, and then run likewise. In, Ga and Zn count as bonded to O within 2.65, 2.35 and 2.5 Å, and to H within 2.45, 2.2 and 2.25, and H to O within 1.3.", "film's_making": "The film is modelled by 7 cubic, periodic and stoichiometric cells of 168 atoms, with no surface and no hydrogen of their own. A learned potential cooled each from a melt, at 10 K/ps from 1,900 to 700 K, at no pressure. 1 more of this film's cells was dropped for beginning to crystallise. r²SCAN relaxed the cells to zero pressure, though a cube keeps a shear stress of about 1 GPa, and aged them: it put a vacancy (neutral, and +2) or a proton at each O, or a hydride beside each metal atom, relaxed, undid that and relaxed again, and kept any form that was over 0.04 eV lower with no O–O or metal–metal bond. A wider search can still find lower ones. A sputtered or ALD film isn't made so, and its structure may differ.", "known_errors": "An initial-state shift can have the wrong sign beside a defect: in our first 450 or so defects, r²SCAN's hole added 0.4 to 1.0 eV at a hydroxyl, and took 0.3 to 1.0 eV from a metal with trapped electrons, 0.2 ± 0.1 from a hydride's metal and 0.1 ± 0.2 from an O beside a vacancy. Beside a charged defect that was alone, with no free carriers, the shifts would be roughly 0.2 eV higher for each positive charge and lower for each negative one, which can be 100% of them, and that isn't added. The few drawn atoms leave the zero of the shifts with a hole unsure by about 0.04 eV, or 8% of a shift of 0.5 eV. In five defects' cells, a cutoff of 600 eV or four k-points moved r²SCAN's shifts by at most 0.01 eV, or 2% of their mean size. Between gases, such shifts were within about 5% of those of PySCF with all electrons, though each metal had only two or three gases. No larger cell was tried, and no second code has repeated a film.", "lab_check": "Against hydroxyls' measured O 1s shifts in eight crystalline hydroxides and oxyhydroxides, r²SCAN's were 14% (0.16 eV) off on average, mostly too small, which passes our bar of 25%. LAK's and HSE06's were 12% off. In amorphous InGaZnO₄, ZnGa₂O₄ and ZnAl₂O₄, seven separations of O 1s from a metal's line, less the same in that metal's own oxide, were 92% (0.23 eV) off in r²SCAN, which misses that bar, though the sources themselves scatter by 0.1 to 0.3 eV. The shifts of metal–metal bonds in GaSe and InSe had the right sign and were 33% too small, but are too few for a test. No shift at a vacancy or a hydride was checked.", "series": "XPS shifts: perfect cells of amorphous In–Ga–Zn oxide (In:Ga:Zn = 3:1:2)", "cell": {"name": "cell 3", "atoms": "In36 Ga12 Zn24 O96", "side_Å": 13.04, "film's_density_g/cm³": 6.19}, "atoms": [{"line": "In 3d of atom 26", "neighbours": "O at 2.03, 2.08, 2.10, 2.16 and 2.49 Å; nearest metal Zn at 3.25 Å", "initial-state_shift_in_r²SCAN_eV": -0.15, "shift_with_the_hole_eV": {"r²SCAN": -0.15, "LAK": -0.17, "HSE06": -0.14}}, {"line": "In 3d of atom 34", "neighbours": "O at 2.11, 2.12, 2.12, 2.19, 2.30 and 2.33 Å; nearest metal Zn at 3.17 Å", "initial-state_shift_in_r²SCAN_eV": -0.34, "shift_with_the_hole_eV": {"r²SCAN": -0.34, "LAK": -0.32, "HSE06": -0.35}}, {"line": "Ga 2p of atom 36", "neighbours": "O at 1.82, 1.83, 1.86 and 1.90 Å; nearest metal Ga at 3.13 Å", "initial-state_shift_in_r²SCAN_eV": 0.17, "shift_with_the_hole_eV": {"r²SCAN": 0.14, "LAK": 0.15, "HSE06": 0.16}}, {"line": "Ga 2p of atom 44", "neighbours": "O at 1.80, 1.84, 1.85 and 1.87 Å; nearest metal Zn at 2.87 Å", "initial-state_shift_in_r²SCAN_eV": -0.28, "shift_with_the_hole_eV": {"r²SCAN": -0.25, "LAK": -0.26, "HSE06": -0.27}}, {"line": "Zn 2p of atom 48", "neighbours": "O at 1.95, 1.95, 1.98 and 2.10 Å; nearest metal Ga at 2.98 Å", "initial-state_shift_in_r²SCAN_eV": -0.03, "shift_with_the_hole_eV": {"r²SCAN": -0.08, "LAK": -0.07, "HSE06": -0.09}}, {"line": "Zn 2p of atom 51", "neighbours": "O at 1.93, 1.93, 2.05 and 2.15 Å; nearest metal In at 3.10 Å", "initial-state_shift_in_r²SCAN_eV": 0.12, "shift_with_the_hole_eV": {"r²SCAN": 0.16, "LAK": 0.15, "HSE06": 0.18}}, {"line": "O 1s of atom 82", "neighbours_(and_how_many_O_each_metal_has)": "In at 2.03 Å (5 O), In at 2.05 Å (6 O), In at 2.08 Å (6 O)", "initial-state_shift_in_r²SCAN_eV": -0.24, "shift_with_the_hole_eV": {"r²SCAN": -0.19, "LAK": -0.17, "HSE06": -0.18}}, {"line": "O 1s of atom 85", "neighbours_(and_how_many_O_each_metal_has)": "In at 2.04 Å (5 O), In at 2.07 Å (5 O), In at 2.08 Å (5 O)", "initial-state_shift_in_r²SCAN_eV": -0.43, "shift_with_the_hole_eV": {"r²SCAN": -0.43, "LAK": -0.41, "HSE06": -0.43}}, {"line": "O 1s of atom 102", "neighbours_(and_how_many_O_each_metal_has)": "Ga at 1.85 Å (4 O), Zn at 1.94 Å (4 O), In at 2.06 Å (5 O)", "initial-state_shift_in_r²SCAN_eV": 0.23, "shift_with_the_hole_eV": {"r²SCAN": 0.43, "LAK": 0.46, "HSE06": 0.46}}, {"line": "O 1s of atom 108", "neighbours_(and_how_many_O_each_metal_has)": "Zn at 1.93 Å (5 O), In at 2.10 Å (6 O), In at 2.16 Å (5 O), In at 2.21 Å (5 O)", "initial-state_shift_in_r²SCAN_eV": -0.3, "shift_with_the_hole_eV": {"r²SCAN": -0.31, "LAK": -0.33, "HSE06": -0.31}}, {"line": "O 1s of atom 146", "neighbours_(and_how_many_O_each_metal_has)": "Ga at 2.02 Å (6 O), In at 2.17 Å (6 O), In at 2.19 Å (6 O), In at 2.22 Å (6 O)", "initial-state_shift_in_r²SCAN_eV": -0.34, "shift_with_the_hole_eV": {"r²SCAN": -0.4, "LAK": -0.4, "HSE06": -0.42}}, {"line": "O 1s of atom 147", "neighbours_(and_how_many_O_each_metal_has)": "Zn at 1.90 Å (4 O), In at 2.15 Å (5 O), In at 2.17 Å (6 O), In at 2.35 Å (6 O)", "initial-state_shift_in_r²SCAN_eV": 0.65, "shift_with_the_hole_eV": {"r²SCAN": 0.52, "LAK": 0.54, "HSE06": 0.53}}, {"line": "O 1s of atom 154", "neighbours_(and_how_many_O_each_metal_has)": "Zn at 1.91 Å (4 O), In at 2.03 Å (4 O), In at 2.12 Å (5 O)", "initial-state_shift_in_r²SCAN_eV": 0.04, "shift_with_the_hole_eV": {"r²SCAN": -0.04, "LAK": -0.05, "HSE06": -0.03}}, {"line": "O 1s of atom 158", "neighbours_(and_how_many_O_each_metal_has)": "Zn at 1.92 Å (4 O), Zn at 1.97 Å (4 O), Zn at 2.06 Å (5 O), In at 2.14 Å (5 O)", "initial-state_shift_in_r²SCAN_eV": -0.37, "shift_with_the_hole_eV": {"r²SCAN": -0.36, "LAK": -0.41, "HSE06": -0.4}}], "initial-state_shifts_of_all_its_atoms_in_r²SCAN_eV": {"In": {"atoms": 36, "standard_deviation": 0.24, "least": -0.56, "most": 0.43, "mean_by_neighbours,_where_three_or_more_have_them": {"the 17 with 5 O": 0.01, "the 18 with 6 O": -0.02}}, "Ga": {"atoms": 12, "standard_deviation": 0.21, "least": -0.39, "most": 0.34, "mean_by_neighbours,_where_three_or_more_have_them": {"the 10 with 4 O": 0.03}}, "Zn": {"atoms": 24, "standard_deviation": 0.35, "least": -0.64, "most": 0.74, "mean_by_neighbours,_where_three_or_more_have_them": {"the 18 with 4 O": 0.0, "the 5 with 5 O": -0.16}}, "O": {"atoms": 96, "standard_deviation": 0.33, "least": -0.71, "most": 0.95, "mean_by_neighbours,_where_three_or_more_have_them": {"the 3 with GaZn3": 0.0, "the 10 with In2Ga": -0.01, "the 4 with In2GaZn": 0.2, "the 7 with In2Zn": -0.22, "the 8 with In2Zn2": -0.02, "the 6 with In3": -0.26, "the 5 with In3Ga": 0.18, "the 22 with In3Zn": 0.0, "the 4 with In4": 0.04, "the 7 with InGaZn": -0.12, "the 7 with InGaZn2": 0.27, "the 4 with InZn3": -0.11}}}, "mean_binding_energy_of_O_1s_less_a_metal_line's,_less_the_same_in_its_crystalline_oxide_eV": {"In 3d, against In₂O₃": {"r²SCAN": 0.07, "LAK": 0.06, "HSE06": 0.06}, "Ga 2p, against β-Ga₂O₃": {"r²SCAN": -0.39, "LAK": -0.37, "HSE06": -0.4}, "Zn 2p, against ZnO": {"r²SCAN": -0.47, "LAK": -0.46, "HSE06": -0.44}}, "mean_seconds_for_one_hole_on_16_vCPUs,_with_the_last_two_starting_from_r²SCAN's_orbitals": {"the start in PBEsol": 262, "r²SCAN": 429, "LAK": 646, "HSE06": 2682}, "run_times": ["r²SCAN ground state, with core levels and field gradients, in VASP (168 atoms): 530 s on 16 vCPUs (Intel Xeon).", "single points with a core hole in r²SCAN, then LAK, then HSE06, in VASP, 14 runs (168 atoms): 2,311 to 5,459 s each on 16 vCPUs (AMD EPYC, Intel Xeon).", "LAK ground state, with core levels and field gradients, in VASP (168 atoms): 843 s on 16 vCPUs (Intel Xeon).", "HSE06 ground state, with core levels and field gradients, in VASP (168 atoms): 3,406 s on 16 vCPUs (Intel Xeon)."]}